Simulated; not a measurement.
{"series": "Core levels after a step on β-Si₃N₄(0001) with 6.0 NH₂ and 6.0 NH per nm²: first HfCp(NMe₂)₃ binds at N–H and loses NMe₂ as HNMe₂; and in this step HY replaces the grafted group's NMe₂ with Y, releasing HNMe₂", "what_changes": "the molecule HY", "about": "These values are gathered from the members' own records, and the series may have further members that aren't given here. A pair of members is compared in the methods that have both. The methods disagree on it if two put it in opposite orders, each by more than any stated margin, and it's otherwise too close to tell if one is within that margin. Signs are counted likewise. A percentage is null where the mean size is within the margin. Agreement between methods doesn't show that they're right.", "quantities": [{"quantity": "Hf 4f7/2 binding energy from the clean face's vacuum level, in eV", "methods_and_checks": ["Plane-wave PAW DFT in VASP 6.6.1, as the difference of total energies with and without a core hole, corrected on a surface for the hole's periodic images. Each functional takes the same structure, which r²SCAN+rVV10 in our DFT code relaxed, mostly from a learned potential's proposal. Each element's binding energies are tied to one measured line, so the functionals' agreement on their size shows little, and it's their changes between members that test them. The runs have a frozen core, and on our test molecules r²SCAN's 2p shifts of Al, Si, P and S were on average 6 to 7% larger than all-electron PySCF's, by up to 0.6 eV, and some metals' were off by as large a share or more. A small shift whose initial- and final-state parts nearly cancel can be off by a larger one. A member with unlike atoms of an element gives the sort that its note names. Unless the quantity names an element, that atom can be of another element from one member to the next, as the one that binds comes first. Outside metals each face has its own zero, its vacuum level, so a change of binding energy between faces includes that of their potentials, and spectra wouldn't show it as it stands. Members can differ in their site and coverage, and their own records have the known errors."], "members": [{"member": "NH₃", "note": "4f7/2 of Hf in C7H13HfN2, bonded to 2 N and 5 C, and to N of the surface; its sort is unchecked against measurements", "r²SCAN": 19.54, "HSE06": 19.47, "PBEsol": 19.25}, {"member": "N₂H₄", "note": "4f7/2 of Hf in C7H14HfN3, bonded to 3 N and 5 C, and to N of the surface; its own record has a doubt; its sort is unchecked against measurements", "r²SCAN": 19.68, "HSE06": 19.61, "PBEsol": 19.36}], "agreement": {"margin": 0.1, "all methods": {"on_each_member's_sign": {"agree": 2, "disagree": 0}, "on_each_pair's_order": {"agree": 1, "disagree": 0}}, "HSE06 against r²SCAN": {"on_each_member's_sign": {"agree": 2, "disagree": 0}, "on_each_pair's_order": {"agree": 1, "disagree": 0}, "mean_difference": -0.07, "mean_absolute_difference_as_percent_of_the_mean_size": 0.4, "mean_absolute_difference_in_changes_between_members_as_percent_of_their_mean_size": 0.0}, "PBEsol against r²SCAN": {"on_each_member's_sign": {"agree": 2, "disagree": 0}, "on_each_pair's_order": {"agree": 1, "disagree": 0}, "mean_difference": -0.305, "mean_absolute_difference_as_percent_of_the_mean_size": 1.6, "mean_absolute_difference_in_changes_between_members_as_percent_of_their_mean_size": 21.4}}}, {"quantity": "N 1s binding energy from the clean face's vacuum level, in eV", "methods_and_checks": ["Plane-wave PAW DFT in VASP 6.6.1, as the difference of total energies with and without a core hole, corrected on a surface for the hole's periodic images. Each functional takes the same structure, which r²SCAN+rVV10 in our DFT code relaxed, mostly from a learned potential's proposal. Each element's binding energies are tied to one measured line, so the functionals' agreement on their size shows little, and it's their changes between members that test them. The runs have a frozen core, and on our test molecules r²SCAN's 2p shifts of Al, Si, P and S were on average 6 to 7% larger than all-electron PySCF's, by up to 0.6 eV, and some metals' were off by as large a share or more. A small shift whose initial- and final-state parts nearly cancel can be off by a larger one. A member with unlike atoms of an element gives the sort that its note names. Unless the quantity names an element, that atom can be of another element from one member to the next, as the one that binds comes first. Outside metals each face has its own zero, its vacuum level, so a change of binding energy between faces includes that of their potentials, and spectra wouldn't show it as it stands. Members can differ in their site and coverage, and their own records have the known errors."], "members": [{"member": "NH₃", "note": "1s of N in C7H13HfN2, bonded to 2 H and Hf; its sort is unchecked against measurements", "r²SCAN": 401.38, "HSE06": 401.39, "PBEsol": 401.44}, {"member": "N₂H₄", "note": "1s of N in C7H14HfN3, bonded to 2 H, N and Hf; its own record has a doubt; its sort is unchecked against measurements", "r²SCAN": 404.65, "HSE06": 404.69, "PBEsol": 404.65}], "agreement": {"margin": 0.1, "all methods": {"on_each_member's_sign": {"agree": 2, "disagree": 0}, "on_each_pair's_order": {"agree": 1, "disagree": 0}}, "HSE06 against r²SCAN": {"on_each_member's_sign": {"agree": 2, "disagree": 0}, "on_each_pair's_order": {"agree": 1, "disagree": 0}, "mean_difference": 0.025, "mean_absolute_difference_as_percent_of_the_mean_size": 0.0, "mean_absolute_difference_in_changes_between_members_as_percent_of_their_mean_size": 0.9}, "PBEsol against r²SCAN": {"on_each_member's_sign": {"agree": 2, "disagree": 0}, "on_each_pair's_order": {"agree": 1, "disagree": 0}, "mean_difference": 0.03, "mean_absolute_difference_as_percent_of_the_mean_size": 0.0, "mean_absolute_difference_in_changes_between_members_as_percent_of_their_mean_size": 1.8}}}, {"quantity": "C 1s binding energy from the clean face's vacuum level, in eV", "methods_and_checks": ["Plane-wave PAW DFT in VASP 6.6.1, as the difference of total energies with and without a core hole, corrected on a surface for the hole's periodic images. Each functional takes the same structure, which r²SCAN+rVV10 in our DFT code relaxed, mostly from a learned potential's proposal. Each element's binding energies are tied to one measured line, so the functionals' agreement on their size shows little, and it's their changes between members that test them. The runs have a frozen core, and on our test molecules r²SCAN's 2p shifts of Al, Si, P and S were on average 6 to 7% larger than all-electron PySCF's, by up to 0.6 eV, and some metals' were off by as large a share or more. A small shift whose initial- and final-state parts nearly cancel can be off by a larger one. A member with unlike atoms of an element gives the sort that its note names. Unless the quantity names an element, that atom can be of another element from one member to the next, as the one that binds comes first. Outside metals each face has its own zero, its vacuum level, so a change of binding energy between faces includes that of their potentials, and spectra wouldn't show it as it stands. Members can differ in their site and coverage, and their own records have the known errors."], "members": [{"member": "NH₃", "note": "1s of C in C7H13HfN2, bonded to H, 2 C and Hf; its sort is unchecked against measurements", "r²SCAN": 288.97, "HSE06": 289.07, "PBEsol": 289.01}, {"member": "N₂H₄", "note": "1s of C in C7H14HfN3, bonded to H, 2 C and Hf; its own record has a doubt; its sort is unchecked against measurements", "r²SCAN": 289.03, "HSE06": 289.13, "PBEsol": 289.07}], "agreement": {"margin": 0.1, "all methods": {"on_each_member's_sign": {"agree": 2, "disagree": 0}, "on_each_pair's_order": {"agree": 0, "disagree": 0, "too_close_to_tell": 1}}, "HSE06 against r²SCAN": {"on_each_member's_sign": {"agree": 2, "disagree": 0}, "on_each_pair's_order": {"agree": 0, "disagree": 0, "too_close_to_tell": 1}, "mean_difference": 0.1, "mean_absolute_difference_as_percent_of_the_mean_size": 0.0, "mean_absolute_difference_in_changes_between_members_as_percent_of_their_mean_size": null}, "PBEsol against r²SCAN": {"on_each_member's_sign": {"agree": 2, "disagree": 0}, "on_each_pair's_order": {"agree": 0, "disagree": 0, "too_close_to_tell": 1}, "mean_difference": 0.04, "mean_absolute_difference_as_percent_of_the_mean_size": 0.0, "mean_absolute_difference_in_changes_between_members_as_percent_of_their_mean_size": null}}}, {"quantity": "shift from the substrate's own line, of a surface atom that the species has changed, in eV", "methods_and_checks": ["Plane-wave PAW DFT in VASP 6.6.1, as the difference of total energies with and without a core hole, corrected on a surface for the hole's periodic images. Each functional takes the same structure, which r²SCAN+rVV10 in our DFT code relaxed, mostly from a learned potential's proposal. Each element's binding energies are tied to one measured line, so the functionals' agreement on their size shows little, and it's their changes between members that test them. The runs have a frozen core, and on our test molecules r²SCAN's 2p shifts of Al, Si, P and S were on average 6 to 7% larger than all-electron PySCF's, by up to 0.6 eV, and some metals' were off by as large a share or more. A small shift whose initial- and final-state parts nearly cancel can be off by a larger one. A member with unlike atoms of an element gives the sort that its note names. Unless the quantity names an element, that atom can be of another element from one member to the next, as the one that binds comes first. Outside metals each face has its own zero, its vacuum level, so a change of binding energy between faces includes that of their potentials, and spectra wouldn't show it as it stands. Members can differ in their site and coverage, and their own records have the known errors."], "members": [{"member": "NH₃", "note": "1s of surface N bonded to H and Si, and to Hf of the species; its sort is unchecked against measurements", "r²SCAN": -0.07, "HSE06": -0.06, "PBEsol": -0.08}, {"member": "N₂H₄", "note": "1s of surface N bonded to H and Si, and to Hf of the species; its own record has a doubt; its sort is unchecked against measurements", "r²SCAN": -0.08, "HSE06": -0.08, "PBEsol": -0.09}], "agreement": {"margin": 0.1, "all methods": {"on_each_member's_sign": {"agree": 0, "disagree": 0, "too_close_to_tell": 2}, "on_each_pair's_order": {"agree": 0, "disagree": 0, "too_close_to_tell": 1}}, "HSE06 against r²SCAN": {"on_each_member's_sign": {"agree": 0, "disagree": 0, "too_close_to_tell": 2}, "on_each_pair's_order": {"agree": 0, "disagree": 0, "too_close_to_tell": 1}, "mean_difference": 0.005, "mean_absolute_difference_as_percent_of_the_mean_size": null, "mean_absolute_difference_in_changes_between_members_as_percent_of_their_mean_size": null}, "PBEsol against r²SCAN": {"on_each_member's_sign": {"agree": 0, "disagree": 0, "too_close_to_tell": 2}, "on_each_pair's_order": {"agree": 0, "disagree": 0, "too_close_to_tell": 1}, "mean_difference": -0.01, "mean_absolute_difference_as_percent_of_the_mean_size": null, "mean_absolute_difference_in_changes_between_members_as_percent_of_their_mean_size": null}}}]}